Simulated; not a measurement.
{"formula": "Nb3Ge", "space_group": "Pm-3n", "property": "relaxed structure and ground state", "method": {"name": "r²SCAN+D4", "program": "dft", "in_general": "The crystal is relaxed with density functional theory in a plane-wave PAW code, using r²SCAN+D4, with spin. That is r²SCAN, a meta-GGA functional, with the D4 correction for dispersion forces. DFT starts from a learned potential's guess (PET-MAD or PET-OMat) where that lies near the starting structure, and from the starting structure too where the guess goes far. A few collinear magnetic orders are tried wherever a moment survives, and the relaxation keeps the starting symmetry unless such an order lowers it. All this is at 0 K, for perfectly ordered crystals, without zero-point energy, spin–orbit coupling or a Hubbard U. D4 adds an attraction between pairs of atoms, whose strength goes by their elements, their numbers of neighbours and their estimated charges, and a term for triples. For many elements the pairs' strength can change abruptly with the number of neighbours, which put steps of up to 40 meV per atom in the energies of their measured crystals as we scaled the cells. Such steps turned up with Be, Na, Mg, K, Ca, Cr, Mn, Fe, Co, Ni, Rb, Sr, Tc, Ru, Pd, In, Sn, Cs, Ba, Eu, Re, Os, Tl and Pb, though seldom with some of them. Smaller ones, of up to about 7 meV per atom, also turned up with some of the other elements, most often Mo and W."}, "caution": "Some of these results are doubtful; see the notes after them.", "values": {"volume_Å3_per_atom": 16.95, "density_g_per_cm3": 8.61, "formation_energy_eV_per_atom": -0.344, "band_gap_eV": 0.0, "magnetic_order": "ferromagnetic", "net_spin_moment_μB_per_formula_unit": 0.51, "largest_atomic_spin_moment_μB": 0.09}, "structure": {"cell": {"a": 5.137}, "sites": [["Nb", "6c", 0.25, 0, 0.5], ["Ge", "2a", 0, 0, 0]], "relaxed_in": "r²SCAN+D4", "starting_structure": "a calculated one from the Materials Project", "before_relaxation": {"space_group": "Pm-3n", "cell": {"a": 5.172}, "sites": [["Nb", "6c", 0.25, 0, 0.5], ["Ge", "2a", 0, 0, 0]]}}, "notes_on_the_results": {"notes": ["Relaxed Nb₃Ge: space group Pm-3n, 8 atoms in the primitive cell, 16.95 Å³ per atom, 8.61 g/cm³", "Neighbours: Nb has 10 Nb (2 at 2.57 and 8 at 3.15 Å) and 4 Ge at 2.87 Å. Ge has 12 Nb at 2.87 Å [icosahedron].", "Formation energy: −0.344 eV per atom, from bcc Nb (space group Im-3m) and Ge (space group Fd-3m).", "Magnetism: undecided, since the lowest states are too close to rank with confidence. One has no moments, and the results here are for another, which is ferromagnetic, with a net moment of 0.51 μB per formula unit (μ₀M = 0.087 T). The moments within atomic spheres, whose radii are about 0.4 of each atom's shortest bond and so grow with it, are Nb 0.09 μB. DFT often gives a metal weak moments that the real one lacks, so these may not be real.", "This is the lowest state found from seven collinear starts. On the structure relaxed from parallel spins, rougher runs with fewer k-points give the states these energies in meV per Nb: parallel, 0; no moments, +1.5. With the full k-points, and relaxed only where that promised a gain, the best other state lies 1.4 meV per Nb higher.", "Band gap (r²SCAN+D4): none, so it is a metal. The density of states at the Fermi level, averaged over about 0.1 eV, is 1.34 per eV per atom. Its spin polarisation is 9%, in favour of the minority spin."]}, "run_times": {"this_calculation": ["r²SCAN+D4 single point, 8 runs: from 5 s (8 atoms, 256 k-points, light settings) to 36 s (16 atoms, 128 k-points, spin-polarised, light settings) on 4 vCPUs (Intel Xeon), summing to 2.0 min.", "r²SCAN+D4 single point, 2 runs (16 atoms, 128 k-points, spin-polarised, light settings): 6 s each on 16 vCPUs (AMD EPYC).", "r²SCAN+D4 relaxation (8 atoms, 7×7×7 k-mesh, spin-polarised, 4 steps): 6 s on 16 vCPUs (AMD EPYC).", "r²SCAN+D4 single point with band energies, 2 runs (8 atoms, 686 k-points, bands at 78 k-points, spin-polarised): 6 to 12 s each on 16 vCPUs.", "Together these used 18 vCPU-minutes."]}}